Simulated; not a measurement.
{"series": "A molecule breaks one of a surface atom's bonds (the etchant: HF; the surface: β-Si₃N₄(0001) with 6.0 NH₂ and 6.0 NH per nm²; the site: 1; the bond: to *N (a back bond); the atom's end groups: F₃; the atom's bonds to the solid: 1; the earlier steps: 2 × HF)", "what_changes": "the proton's relay", "about": "These values are gathered from the members' own records, and the series may have further members that aren't given here. A pair of members is compared in the methods that have both. The methods disagree on it if two put it in opposite orders, each by more than any stated margin, and it's otherwise too close to tell if one is within that margin. Signs are counted likewise. A percentage is null where the mean size is within the margin. Agreement between methods doesn't show that they're right.", "quantities": [{"quantity": "the barrier from the lowest earlier minimum on the surface to the saddle, in eV"}, {"quantity": "the largest rise on the whole way from the reactants to the products, any desorption included, in eV"}, {"quantity": "the saddle's energy from the gas, in eV"}, {"quantity": "the adsorption energy, in eV", "methods_and_checks": [{"for": ["HF", "NH₃", "none"], "about": "Plane-wave PAW DFT on slabs in the DFT code, with no zero-point terms. A learned potential proposed the structures, r²SCAN+rVV10 converged them, and any other method is a single point on those. Where 17 saddles from the same search were set against experiments, mostly for small molecules on silicon and metals, r²SCAN+rVV10's energy from the gas was off by 0.38 eV on average (70% of their mean size), and too low in 16. Against seven measured activation energies of eliminations from silanes, halodisilanes and germanes in the gas, r²SCAN+rVV10 with zero-point terms was off by 0.18 eV on average (8%), and missed our mark on the changes between like reactions (0.28 eV off, or about 100% of their mean size). On those molecules ωB97M-V (7%) and CCSD(T) (5%) met our marks. The highest step of one atom's removal didn't predict the measured activation energies of eight whole etches of Si and SiO₂, and missed our mark. Three of those, all by halogens or their atoms, had a stage for which no path to a stable product was found, and the other five were off by 0.8 eV on average (about 80%). RPBE has no dispersion term, so can put a state that dispersion binds, as it does a large adsorbed molecule, far too high. The methods' agreement is therefore also counted without it. A value “on a cluster” is a hybrid's on the slab, corrected to the named method on a cluster that is cut from it, and so isn't independent of that hybrid's."}, {"for": ["H₂O", "a group of the surface"], "about": "Plane-wave PAW DFT on slabs in the DFT code, with no zero-point terms. A learned potential proposed the structures, r²SCAN+rVV10 converged them, and any other method is a single point on those. Where 17 saddles from the same search were set against experiments, mostly for small molecules on silicon and metals, r²SCAN+rVV10's energy from the gas was off by 0.38 eV on average (70% of their mean size), and too low in 16. Against seven measured activation energies of eliminations from silanes, halodisilanes and germanes in the gas, r²SCAN+rVV10 with zero-point terms was off by 0.18 eV on average (8%), and missed our mark on the changes between like reactions (0.28 eV off, or about 100% of their mean size). On those molecules ωB97M-V (7%) and CCSD(T) (5%) met our marks. The highest step of one atom's removal didn't predict the measured activation energies of eight whole etches of Si and SiO₂, and missed our mark. Three of those, all by halogens or their atoms, had a stage for which no path to a stable product was found, and the other five were off by 0.8 eV on average (about 80%). RPBE has no dispersion term, so can put a state that dispersion binds, as it does a large adsorbed molecule, far too high. The methods' agreement is therefore also counted without it."}]}, {"quantity": "the reaction energy, in eV", "methods_and_checks": [{"for": ["HF", "NH₃", "none"], "about": "Plane-wave PAW DFT on slabs in the DFT code, with no zero-point terms. A learned potential proposed the structures, r²SCAN+rVV10 converged them, and any other method is a single point on those. Where 17 saddles from the same search were set against experiments, mostly for small molecules on silicon and metals, r²SCAN+rVV10's energy from the gas was off by 0.38 eV on average (70% of their mean size), and too low in 16. Against seven measured activation energies of eliminations from silanes, halodisilanes and germanes in the gas, r²SCAN+rVV10 with zero-point terms was off by 0.18 eV on average (8%), and missed our mark on the changes between like reactions (0.28 eV off, or about 100% of their mean size). On those molecules ωB97M-V (7%) and CCSD(T) (5%) met our marks. The highest step of one atom's removal didn't predict the measured activation energies of eight whole etches of Si and SiO₂, and missed our mark. Three of those, all by halogens or their atoms, had a stage for which no path to a stable product was found, and the other five were off by 0.8 eV on average (about 80%). RPBE has no dispersion term, so can put a state that dispersion binds, as it does a large adsorbed molecule, far too high. The methods' agreement is therefore also counted without it. A value “on a cluster” is a hybrid's on the slab, corrected to the named method on a cluster that is cut from it, and so isn't independent of that hybrid's. A relay comes back unchanged, so it can't change this energy. Any differences here only show which forms of the surface and the product each case's search found."}, {"for": ["H₂O", "a group of the surface", "iPrOH"], "about": "Plane-wave PAW DFT on slabs in the DFT code, with no zero-point terms. A learned potential proposed the structures, r²SCAN+rVV10 converged them, and any other method is a single point on those. Where 17 saddles from the same search were set against experiments, mostly for small molecules on silicon and metals, r²SCAN+rVV10's energy from the gas was off by 0.38 eV on average (70% of their mean size), and too low in 16. Against seven measured activation energies of eliminations from silanes, halodisilanes and germanes in the gas, r²SCAN+rVV10 with zero-point terms was off by 0.18 eV on average (8%), and missed our mark on the changes between like reactions (0.28 eV off, or about 100% of their mean size). On those molecules ωB97M-V (7%) and CCSD(T) (5%) met our marks. The highest step of one atom's removal didn't predict the measured activation energies of eight whole etches of Si and SiO₂, and missed our mark. Three of those, all by halogens or their atoms, had a stage for which no path to a stable product was found, and the other five were off by 0.8 eV on average (about 80%). RPBE has no dispersion term, so can put a state that dispersion binds, as it does a large adsorbed molecule, far too high. The methods' agreement is therefore also counted without it. A relay comes back unchanged, so it can't change this energy. Any differences here only show which forms of the surface and the product each case's search found."}], "agreement": {"margin": 0.03, "all methods but CCSD(T) on a cluster and RPBE": {"on_each_pair's_order": {"agree": 0, "disagree": 0, "too_close_to_tell": 15}}, "all methods": {"on_each_pair's_order": {"agree": 0, "disagree": 0, "too_close_to_tell": 15}}, "HSE06-D3(BJ) against r²SCAN+rVV10": {"on_each_pair's_order": {"agree": 0, "disagree": 0, "too_close_to_tell": 15}, "mean_difference": 0.115, "mean_absolute_difference_as_percent_of_the_mean_size": 19.5}, "rev-vdW-DF2 against r²SCAN+rVV10": {"on_each_pair's_order": {"agree": 2, "disagree": 0, "too_close_to_tell": 13}, "mean_difference": -0.0117, "mean_absolute_difference_as_percent_of_the_mean_size": 2.0}, "ωB97M-V against r²SCAN+rVV10": {"on_each_pair's_order": {"agree": 5, "disagree": 0, "too_close_to_tell": 10}, "mean_difference": 0.0767, "mean_absolute_difference_as_percent_of_the_mean_size": 13.0}, "RPBE against r²SCAN+rVV10": {"on_each_pair's_order": {"agree": 5, "disagree": 0, "too_close_to_tell": 10}, "mean_difference": -0.53, "mean_absolute_difference_as_percent_of_the_mean_size": 89.8}, "CCSD(T) on a cluster against r²SCAN+rVV10": {"on_each_pair's_order": {"agree": 1, "disagree": 0, "too_close_to_tell": 2}, "mean_difference": -0.0767, "mean_absolute_difference_as_percent_of_the_mean_size": 12.7}}}]}